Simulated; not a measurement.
{"material": "amorphous SiO₂/largely crystalline HfO₂ with an oxide layer of 50% Ca and 50% Mg", "family": "dipole layers between amorphous silica and largely crystalline hafnia", "design": {"dopant": "Mg", "codopant": "Ca", "share": 50}, "added_cations_1e14_per_cm2": {"Ca": 3.63, "Mg": 3.63}, "method": "Learned potentials made this structure. NEP89 quenched the two films, and PET-MAD relaxed them, and then, with every mass set to 25 u, melted the middle of the stack at 5000 K, held it at 3200 K for 4.5 ps, cooled it to 1400 K in 9 ps and then to 100 K, and relaxed it. r²SCAN at 500 eV (PAW, Γ point, dipole correction) then relaxed it for up to 12 steps, towards 0.12 eV/Å. Atoms tagged 0 stayed where the potentials put them, and those tagged 2 moved as one body. The undoped stacks' and crystalline oxides' values were calculated beforehand in the DFT code, with the same PAW files. A threshold shift is the vacuum step of a blank, which is the same stack with a layer of HfO₂, less this stack's.", "check_against_measurements": "This method missed its check: for six elements, differences between mean shifts were 0.32 V off, where 0.25 was allowed and predicting no change gives 0.44. That supports a large change's direction, and not its size. The other quantities are unchecked. No measured shift was compared for Ca.", "limits": "There is no silicon channel, gate metal or fixed charge, and the layer was put at the interface by hand. The potentials have no explicit long-range electrostatics. PET-MAD's energies favour large dipoles more than r²SCAN's do, so it probably exaggerates differences between layers. The slab's free faces can set its gap. The melt's height is fixed by an assumed volume for each oxide, which the added thickness mostly repeats.", "note": "This is one small glass. Its step scatters from glass to glass by 0.6 to 1.2 V, depending on the layer, so only the mean of many is a prediction. A state's shares are as the DFT code divides it among the atoms, and another division would give other shares.", "zero_of_the_shifts": "The blank only adds HfO₂ to HfO₂, which should shift nothing, yet its vacuum step lies 0.26 ± 0.05 V from that of the stack with no layer, for an unknown cause. So the zero of these shifts is unsure by about that much, and those from the blank were mostly more negative than the measured ones.", "threshold_shift_of_all_cells_V": {"mean": -0.598, "standard_error": 0.076, "cells": 128, "mean_from_the_stack_with_no_layer": -0.333}, "r2SCAN": {"vacuum_step_hafnia_less_silica_eV": -1.032, "slab_gap_eV": 4.092, "highest_filled_state_shares": {"O": 0.94, "Si": 0.0, "Hf": 0.05, "Mg": 0.01, "Ca": 0.01}, "lowest_empty_state_shares": {"O": 0.59, "Si": 0.05, "Hf": 0.19, "Mg": 0.04, "Ca": 0.13}, "threshold_shift_V": -0.56, "largest_force_left_eV_per_angstrom": 0.096, "dopants": {"Ca": {"effective_coordination_number": 4.05, "oxygen_bond_angstrom": 2.308, "share_of_its_oxygens_on_Si": 0.53, "share_of_its_oxygens_on_Hf": 0.53}, "Mg": {"effective_coordination_number": 4.14, "oxygen_bond_angstrom": 1.979, "share_of_its_oxygens_on_Si": 0.56, "share_of_its_oxygens_on_Hf": 0.75}}, "Si_O_Si_bridges": 42, "oxygens_on_one_Si": 12, "O_O_bonds": 0}, "structure_from_the_learned_potentials": {"cell_angstrom": [10.5, 10.5, 28.0], "elements": "O O O Si O Si O Si O O O Si Si O Si O Si O O Si O O O Si Si O O O Si Si O Si O Si O Si O Si O Si O O Si O Si O O O O Si O O O O O O O O O O Si O Si O Si O O O O O Si O O O O O Hf O Hf Hf Hf Hf O O O O Hf O O Hf O O Hf O O Hf O O Hf O O O Hf O O O O Hf O Hf Hf O O O Hf O Hf O Hf O Hf O O Hf O O O O O O O O O O Hf Hf O Hf O Hf O O Hf O Mg O Mg O Ca O Ca O O Mg O Ca O O Mg Ca", "tags": "0001011001011100000101101101110001101010100110110100101011000011010100011111211122112121222222122211211121212212221112121112222121121121221221121111111111111111", "positions_angstrom": [[5.747, 2.725, 7.464], [1.735, 3.892, 5.495], [0.318, 4.396, 7.642], [6.184, 3.125, 8.952], [6.294, 5.914, 7.324], [4.521, 3.745, 11.268], [1.131, 4.085, 10.104], [0.259, 4.372, 6.014], [9.318, 0.576, 5.234], [5.496, 2.692, 12.054], [5.131, 6.697, 5.228], [9.876, 7.468, 10.732], [0.607, 5.192, 9.072], [0.493, 2.278, 11.817], [8.843, 1.992, 5.894], [10.344, 5.91, 5.611], [7.461, 5.685, 8.426], [9.013, 8.357, 5.874], [1.593, 8.544, 7.598], [7.018, 8.019, 10.244], [6.5, 4.325, 5.273], [5.935, 8.945, 9.373], [1.803, 0.038, 11.383], [5.953, 2.95, 5.875], [1.804, 7.903, 9.07], [8.283, 4.623, 14.897], [3.918, 0.04, 8.46], [9.93, 5.996, 9.9], [6.107, 1.346, 11.364], [4.446, 9.002, 8.731], [9.634, 3.344, 5.404], [9.035, 6.769, 6.076], [1.346, 0.962, 8.266], [1.599, 3.464, 11.523], [5.233, 0.079, 11.919], [6.416, 5.857, 5.695], [0.657, 8.3, 10.099], [2.049, 9.017, 6.115], [6.223, 1.718, 9.765], [10.226, 0.905, 8.297], [6.921, 6.466, 9.731], [4.352, 7.884, 7.567], [3.193, 3.701, 6.223], [1.806, 6.296, 8.851], [7.133, 3.834, 15.866], [0.735, 9.336, 5.258], [3.251, 8.453, 9.774], [4.425, 5.012, 12.234], [9.304, 1.963, 7.463], [8.525, 0.731, 12.985], [8.743, 6.346, 7.648], [9.842, 10.011, 7.57], [1.564, 4.274, 12.895], [4.4, 3.028, 5.31], [8.588, 8.353, 10.14], [3.531, 5.275, 6.704], [5.091, 4.029, 9.772], [3.112, 2.93, 11.236], [7.236, 1.981, 5.559], [2.794, 10.474, 6.223], [9.833, 9.723, 5.97], [7.792, 6.409, 5.12], [0.387, 0.712, 11.281], [9.882, 0.014, 12.409], [3.943, 6.858, 6.331], [9.998, 0.837, 9.899], [7.516, 4.09, 8.743], [6.525, 8.009, 11.759], [2.828, 7.73, 5.517], [3.059, 2.506, 7.346], [2.815, 0.906, 7.575], [5.304, 9.34, 15.372], [2.2, 2.64, 19.219], [3.708, 2.664, 17.068], [0.376, 8.062, 17.345], [9.949, 7.349, 12.299], [0.41, 5.599, 22.449], [3.95, 7.736, 17.157], [0.309, 1.617, 18.751], [2.198, 9.116, 17.23], [2.161, 8.263, 21.345], [7.409, 5.6, 22.449], [1.343, 0.227, 17.971], [6.161, 7.067, 14.164], [7.41, 6.852, 20.866], [2.018, 8.779, 15.314], [9.159, 8.263, 21.348], [5.742, 2.683, 19.186], [7.407, 4.128, 21.062], [5.656, 3.012, 21.352], [0.408, 9.378, 21.062], [9.158, 4.452, 22.877], [7.41, 0.347, 22.455], [7.407, 1.601, 20.874], [8.868, 1.926, 13.998], [0.409, 0.346, 22.456], [5.664, 9.7, 22.877], [2.159, 4.45, 22.879], [9.065, 9.125, 17.243], [9.104, 7.673, 15.415], [7.412, 9.381, 21.058], [5.759, 0.218, 18.966], [7.235, 6.439, 18.776], [9.196, 0.288, 18.625], [5.654, 1.644, 22.828], [7.628, 10.185, 13.849], [2.157, 6.892, 22.817], [0.325, 6.796, 18.829], [5.659, 6.895, 22.819], [3.908, 5.599, 22.448], [2.232, 3.927, 17.283], [3.906, 4.126, 21.059], [9.157, 9.698, 22.88], [9.161, 1.642, 22.828], [5.864, 9.126, 13.547], [9.1, 8.022, 19.231], [5.562, 9.297, 17.447], [2.156, 1.64, 22.83], [7.6, 6.557, 15.438], [5.656, 4.454, 22.874], [4.091, 1.572, 18.696], [5.654, 8.015, 19.196], [7.229, 5.095, 16.977], [2.157, 3.009, 21.354], [0.409, 6.851, 20.864], [3.909, 6.852, 20.864], [2.162, 9.697, 22.875], [0.376, 3.11, 17.229], [9.161, 6.893, 22.821], [7.288, 10.403, 17.03], [2.206, 8.041, 19.221], [0.409, 1.599, 20.872], [2.117, 5.534, 18.516], [2.717, 4.983, 15.689], [9.157, 3.012, 21.353], [3.908, 6.633, 18.826], [3.906, 1.6, 20.872], [5.662, 8.263, 21.345], [9.246, 5.602, 18.526], [3.911, 0.347, 22.455], [3.914, 9.379, 21.061], [9.026, 2.768, 19.246], [7.393, 1.37, 18.706], [0.409, 4.126, 21.062], [9.111, 3.909, 17.675], [5.493, 5.494, 18.876], [3.4, 9.574, 11.613], [9.77, 10.243, 15.849], [3.507, 7.24, 14.966], [4.093, 8.236, 12.885], [9.984, 3.804, 13.615], [3.832, 10.363, 17.543], [7.665, 1.219, 11.725], [5.276, 6.669, 12.378], [5.796, 3.608, 15.103], [0.027, 8.812, 14.116], [7.806, 2.585, 16.735], [7.206, 7.721, 17.161], [8.252, 0.914, 15.593], [3.812, 3.72, 14.238]]}, "structure_after_r2SCAN": {"cell_angstrom": [10.5, 10.5, 28.0], "elements": "O O O Si O Si O Si O O O Si Si O Si O Si O O Si O O O Si Si O O O Si Si O Si O Si O Si O Si O Si O O Si O Si O O O O Si O O O O O O O O O O Si O Si O Si O O O O O Si O O O O O Hf O Hf Hf Hf Hf O O O O Hf O O Hf O O Hf O O Hf O O Hf O O O Hf O O O O Hf O Hf Hf O O O Hf O Hf O Hf O Hf O O Hf O O O O O O O O O O Hf Hf O Hf O Hf O O Hf O Mg O Mg O Ca O Ca O O Mg O Ca O O Mg Ca", "tags": "0001011001011100000101101101110001101010100110110100101011000011010100011111211122112121222222122211211121212212221112121112222121121121221221121111111111111111", "positions_angstrom": [[5.747, 2.725, 7.464], [1.735, 3.892, 5.495], [0.318, 4.396, 7.642], [6.143, 3.167, 8.945], [6.294, 5.914, 7.324], [4.506, 3.778, 11.293], [1.206, 4.082, 10.064], [0.259, 4.372, 6.014], [9.318, 0.576, 5.234], [5.559, 2.747, 11.991], [5.131, 6.697, 5.228], [9.862, 7.456, 10.712], [0.627, 5.189, 9.063], [0.432, 2.343, 11.781], [8.843, 1.992, 5.894], [10.344, 5.91, 5.611], [7.461, 5.685, 8.426], [9.013, 8.357, 5.874], [1.593, 8.544, 7.598], [7.01, 8.027, 10.227], [6.5, 4.325, 5.273], [5.948, 8.949, 9.327], [1.69, 0.082, 11.326], [5.953, 2.95, 5.875], [1.801, 7.896, 9.063], [8.05, 4.833, 14.776], [3.918, 0.04, 8.46], [9.945, 5.974, 9.9], [6.036, 1.373, 11.261], [4.45, 9.004, 8.72], [9.634, 3.344, 5.404], [9.035, 6.769, 6.076], [1.346, 0.962, 8.266], [1.569, 3.5, 11.529], [5.106, 0.147, 11.791], [6.416, 5.857, 5.695], [0.652, 8.278, 10.094], [2.049, 9.017, 6.115], [6.116, 1.724, 9.675], [10.226, 0.905, 8.297], [6.925, 6.468, 9.73], [4.352, 7.884, 7.567], [3.193, 3.701, 6.223], [1.814, 6.297, 8.824], [6.861, 4.062, 15.711], [0.735, 9.336, 5.258], [3.243, 8.456, 9.749], [4.367, 5.072, 12.205], [9.304, 1.963, 7.463], [8.391, 0.838, 12.876], [8.743, 6.346, 7.648], [9.842, 10.011, 7.57], [1.44, 4.357, 12.867], [4.4, 3.028, 5.31], [8.585, 8.347, 10.117], [3.531, 5.275, 6.704], [5.038, 4.059, 9.764], [3.098, 2.944, 11.358], [7.236, 1.981, 5.559], [2.794, 10.474, 6.223], [9.833, 9.723, 5.97], [7.792, 6.409, 5.12], [0.297, 0.786, 11.268], [9.783, 0.118, 12.4], [3.943, 6.858, 6.331], [9.936, 0.88, 9.877], [7.516, 4.09, 8.743], [6.471, 8.061, 11.723], [2.828, 7.73, 5.517], [3.059, 2.506, 7.346], [2.815, 0.906, 7.575], [5.042, 9.606, 15.191], [1.878, 2.982, 19.018], [3.332, 2.951, 16.823], [0.088, 8.362, 17.151], [9.89, 7.348, 12.283], [0.078, 5.914, 22.253], [3.643, 8.05, 16.984], [-0.019, 1.916, 18.56], [1.906, 9.428, 17.055], [1.828, 8.578, 21.148], [7.076, 5.915, 22.253], [1.077, 0.545, 17.84], [5.929, 7.253, 14.113], [7.078, 7.167, 20.669], [1.786, 9.055, 15.142], [8.827, 8.578, 21.151], [5.402, 2.984, 18.958], [7.075, 4.443, 20.865], [5.324, 3.327, 21.155], [0.076, 9.693, 20.865], [8.825, 4.767, 22.68], [7.078, 0.662, 22.259], [7.075, 1.916, 20.677], [8.642, 2.128, 13.793], [0.077, 0.661, 22.259], [5.331, 10.015, 22.68], [1.827, 4.765, 22.682], [8.758, 9.403, 17.08], [8.815, 7.948, 15.28], [7.079, 9.696, 20.862], [5.431, 0.521, 18.773], [6.905, 6.718, 18.612], [8.887, 0.601, 18.448], [5.322, 1.959, 22.631], [7.449, 10.345, 13.755], [1.825, 7.207, 22.62], [0.026, 7.107, 18.64], [5.326, 7.21, 22.623], [3.575, 5.914, 22.251], [1.879, 4.233, 17.135], [3.573, 4.441, 20.863], [8.825, 10.013, 22.683], [8.828, 1.957, 22.631], [5.693, 9.274, 13.432], [8.794, 8.348, 19.034], [5.255, 9.589, 17.268], [1.824, 1.955, 22.634], [7.373, 6.766, 15.337], [5.324, 4.769, 22.677], [3.759, 1.88, 18.481], [5.332, 8.313, 19.011], [6.945, 5.296, 16.85], [1.824, 3.324, 21.158], [0.076, 7.166, 20.668], [3.577, 7.167, 20.667], [1.829, 10.012, 22.678], [0.043, 3.408, 17.018], [8.829, 7.208, 22.625], [6.997, 10.665, 16.86], [1.89, 8.367, 19.025], [0.076, 1.914, 20.676], [1.786, 5.85, 18.362], [2.397, 5.316, 15.578], [8.825, 3.326, 21.156], [3.582, 6.94, 18.644], [3.574, 1.915, 20.676], [5.329, 8.578, 21.148], [8.945, 5.923, 18.334], [3.579, 0.662, 22.258], [3.581, 9.694, 20.864], [8.696, 3.083, 19.054], [7.073, 1.663, 18.518], [0.077, 4.441, 20.866], [8.796, 4.223, 17.496], [5.156, 5.794, 18.666], [3.287, 9.659, 11.505], [9.528, 10.527, 15.717], [3.25, 7.481, 14.82], [3.952, 8.337, 12.752], [9.772, 4.022, 13.481], [3.54, 10.681, 17.31], [7.599, 1.144, 11.525], [5.128, 6.773, 12.319], [5.536, 3.84, 14.94], [-0.17, 8.969, 14.033], [7.524, 2.812, 16.564], [6.894, 7.965, 16.992], [7.988, 1.174, 15.428], [3.482, 3.875, 14.28]]}, "run_times": ["melt and quench of 2 cells with the learned potential PET-MAD, 64 runs (160 atoms): 2,110 to 10,808 s each on 4 vCPUs (AMD EPYC, Intel Xeon).", "r²SCAN relaxation, 128 runs (160 atoms): 82 to 822 s each on 16 vCPUs (AMD EPYC, Intel Xeon).", "HSE06 single point, 4 runs (160 atoms): 378 to 899 s each on 16 vCPUs (AMD EPYC, Intel Xeon)."]}